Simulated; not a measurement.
{"formula": "Sr2MgHfS5", "space_group": "Cmc2_1", "property": "electronic permittivity and Born charges", "method": {"name": "HSE06 perturbation theory, with the ions held, on the structure from r²SCAN", "program": "dft", "known_error": "In our tests of HSE06 on 19 crystals without moments, the electronic permittivity was typically 2% from the measured one, and at worst 35% too low."}, "notes": ["The indices and the reflectance, at normal incidence, hold well below the gap and above the vibrations, and the polarisability is by Clausius and Mossotti's relation. A single permittivity is a mean over directions, and the single index and the reflectance follow from the mean electronic permittivity. The principal indices are listed lowest first, and the birefringence is their spread.", "Tensors have x along a and y in the plane of a and b, and a Born tensor is that of the atom at its site's listed position, with a row for each direction of the field. An element's sites are numbered in the structure's order.", "The structure's stability wasn't tested in HSE06.", "The values leave out spin–orbit coupling.", "The remaining notes are on the crystal's structure and ground state.", "The gap in r²SCAN is typically 20 to 30% too narrow, by our tests."], "structure": {"cell": {"a": 3.923, "b": 16.845, "c": 12.875}, "sites": [["Sr", "4a", 0, 0.0937, 0], ["Sr", "4a", 0, 0.1306, 0.361], ["Mg", "4a", 0, 0.4461, 0.2183], ["Hf", "4a", 0, 0.2198, 0.6417], ["S", "4a", 0, 0.0684, 0.6105], ["S", "4a", 0, 0.2722, 0.0058], ["S", "4a", 0, 0.2992, 0.271], ["S", "4a", 0, 0.3656, 0.6694], ["S", "4a", 0, 0.4988, 0.8873]], "relaxed_in": "r²SCAN", "starting_structure": "a calculated one from the Alexandria database"}, "values": {"electronic_permittivity": 5.13, "refractive_index": 2.27, "principal_refractive_indices": [2.158, 2.299, 2.336], "birefringence": 0.178, "reflectance_below_the_gap": 0.15, "electronic_polarisability_Å3_per_formula_unit": 29.4, "electronic_permittivity_tensor": [[5.46, 0, 0], [0, 5.28, 0], [0, 0, 4.66]], "born_charges_e": [{"site": "Sr1", "mean": 2.61, "tensor": [[2.27, 0, 0], [0, 3.03, 0.5], [0, 0.38, 2.51]]}, {"site": "Sr2", "mean": 2.54, "tensor": [[2.39, 0, 0], [0, 2.36, -0.3], [0, -0.11, 2.86]]}, {"site": "Mg", "mean": 1.96, "tensor": [[1.76, 0, 0], [0, 2.34, 0.43], [0, 0.36, 1.76]]}, {"site": "Hf", "mean": 4.88, "tensor": [[6.69, 0, 0], [0, 5.02, 0.35], [0, 0.23, 2.93]]}, {"site": "S1", "mean": -2.24, "tensor": [[-1.85, 0, 0], [0, -3.33, -0.12], [0, -0.16, -1.53]]}, {"site": "S2", "mean": -2.56, "tensor": [[-3.75, 0, 0], [0, -1.55, 0.13], [0, 0.05, -2.38]]}, {"site": "S3", "mean": -2.48, "tensor": [[-3.52, 0, 0], [0, -1.81, -0.03], [0, -0.02, -2.1]]}, {"site": "S4", "mean": -2.43, "tensor": [[-1.83, 0, 0], [0, -3.52, -0.09], [0, -0.24, -1.94]]}, {"site": "S5", "mean": -2.27, "tensor": [[-2.15, 0, 0], [0, -2.55, -0.11], [0, -0.06, -2.12]]}]}, "ground_state": {"method": "r²SCAN", "program": "dft", "energy_above_hull_meV_per_atom": 41, "magnetic_order": "none"}, "run_times": {"this_property": ["HSE06 single point (18 atoms, 12 k-points): 25 s on 16 vCPUs (AMD EPYC).", "HSE06 DFPT permittivity and Born charges with their ground state (18 atoms, 12 k-points, further k-points of its own for the field's response): 3.2 min on 32 vCPUs (AMD EPYC).", "Together these used 1.8 vCPU-hours."]}}